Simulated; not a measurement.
{"formula": "TcCl2F2", "space_group": "Immm", "property": "band gap", "method": {"name": "HSE06, without phonons or spin–orbit coupling", "program": "dft", "known_error": "In our one test on a magnet of a 4d or 5d metal HSE06's gap was about 2 eV wider than the measured one, and in 44 magnetic insulators of 3d metals it missed by 0.7 eV on average."}, "notes": ["Whether the gap is direct is judged in the zone of the magnetic cell, which is twice as large as the crystal's primitive cell and folds its bands.", "The remaining notes are on the crystal's structure and ground state.", "r²SCAN+rVV10 can choose the wrong magnetic order, or give one to a crystal that really has none."], "structure": {"cell": {"a": 6.461, "b": 7.347, "c": 7.294}, "sites": [["Tc", "4e", 0.2199, 0, 0], ["Cl", "4g", 0, 0.2526, 0], ["Cl", "4h", 0, 0.2852, 0.5], ["F", "8m", 0.2252, 0, 0.2601]], "relaxed_in": "r²SCAN+rVV10", "starting_structure": "a calculated one from the Alexandria database"}, "values": {"band_gap_eV": 2.47, "gap_type": "indirect", "least_direct_gap_eV": 2.54}, "ground_state": {"method": "r²SCAN+rVV10", "program": "dft", "energy_above_hull_meV_per_atom": 63, "band_gap_eV": 1.16, "magnetic_order": "antiferromagnetic"}, "run_times": {"this_property": ["HSE06 single point with band energies (20 atoms, 36 k-points, bands at 6 k-points, spin-polarised): 29 s on 16 vCPUs (AMD EPYC)."]}}